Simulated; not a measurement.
{"formula": "Cu4Au2Zn", "space_group": "I4/mmm", "property": "electric field gradients and quadrupole couplings", "method": {"name": "r²SCAN", "program": "dft", "known_error": "These runs use's own PAW data, which differ from the ground state's."}, "notes": ["The gradients are for atoms at rest. Vzz is the tensor's principal value of largest size. A coupling is the size of eQVzz/h, for the isotope's tabulated quadrupole moment Q (Stone, IAEA, INDC(NDS)-0833, 2021).", "Spin–orbit coupling is left out, which can move the gradients at and beside Au. In our tests it moved some heavy elements' by next to nothing, and Bi's in Bi₂Se₃ by over half."], "caution": "Some of these results are doubtful; see the notes after them.", "values": {"sites": {"Cu": {"Vzz_1e21_V_per_m2": 2.75, "asymmetry": 0.57, "isotope": "63Cu", "quadrupole_coupling_size_MHz": 14.6, "highest_NQR_line_MHz": 7.69}, "Au": {"Vzz_1e21_V_per_m2": 16.4, "asymmetry": 0.41, "Vzz_axis": "at right angles to c", "isotope": "197Au", "quadrupole_coupling_size_MHz": 217, "highest_NQR_line_MHz": 112}, "Zn": {"Vzz_1e21_V_per_m2": 2.37, "asymmetry": 0.0, "isotope": "67Zn", "quadrupole_coupling_size_MHz": 7.01, "highest_NQR_line_MHz": 2.1}}}, "structure": {"cell": {"a": 5.208, "c": 7.528}, "sites": [["Cu", "8f", 0.25, 0.25, 0.25], ["Au", "4c", 0, 0.5, 0], ["Zn", "2a", 0, 0, 0]], "relaxed_in": "r²SCAN", "starting_structure": "a calculated one from the Alexandria database"}, "ground_state": {"method": "r²SCAN", "program": "dft", "energy_above_hull_meV_per_atom": 78, "magnetic_order": "none"}, "notes_on_the_results": {"notes": ["By Löwdin's projections in the DFT code, Au's d orbitals hold 9.75 electrons, and dxy + dx²−y² − (dxz + dyz)/2 − dz² is −0.05, with z along the axis of Vzz. These counts move charge from anions to cations, so they compare only between sites with like neighbours, and to about 0.03 electron. A positive imbalance makes Vzz more positive, but uneven p orbitals, which aren't counted, often outweigh it.", "The gradient at Au is less sure than the known error says. Those of linear gold(I) were 11 to 38% too small, and those of square-planar gold(III) up to 1.9 mm/s off, most of all where the measured one is near zero.", "At Cu and Zn, a coarser mesh of k-points may change the gradient by up to a quarter, or by 0.04 × 10²¹ V/m² where it is small."]}, "run_times": {"this_property": ["r²SCAN single point with electric field gradients (7 atoms, 3,888 k-points): 39 s on 4 vCPUs (Intel Xeon).", "r²SCAN single point with electric field gradients on a coarser k-mesh as a check (7 atoms, 12×12×12 k-mesh): 36 s on 4 vCPUs (Intel Xeon).", "r²SCAN single point (7 atoms, 10×10×10 k-mesh): 17 s on 4 vCPUs (AMD EPYC).", "Together these used 6.1 vCPU-minutes."]}}